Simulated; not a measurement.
{"formula": "FeAuSn2", "space_group": "P-3m1", "property": "Mössbauer parameters", "of": {"nucleus": "119Sn"}, "method": {"name": "r²SCAN", "program": "dft", "known_error": "In our tests its isomer shifts missed 27 measured ones by 0.12 mm/s on average, and its splittings were typically a quarter off, and too large for tin(II)."}, "notes": ["The parameters are for atoms at rest. Velocities are for the γ ray of 23.87 keV. The splitting has the sign of eQVzz, for the excited level's tabulated quadrupole moment Q of −132 mb (Stone, IAEA, INDC(NDS)-0833, 2021).", "The hyperfine field rests on the calculated magnetic order, leaves out its orbital and dipolar parts, and isn't given as a value. At Sb in Pd₂MnSb it was 15% too large (Phys. Rev. C 13, OSTI 7362589).", "The isomer shift is against CaSnO₃ or SnO₂, from the density at the nucleus by a straight line that is fitted to the measured shifts of 27 sites. How well it ranks similar crystals hasn't been tested.", "Spin–orbit coupling is left out, which can move the gradients at and beside Au and Sn. In our tests it moved some heavy elements' by next to nothing, and Bi's in Bi₂Se₃ by over half.", "The gradients are those of the magnetic state, whose order, uneven filling of the orbitals or slight distortion can give a site a gradient or an asymmetry that the structure's symmetry forbids.", "The remaining notes are on the crystal's structure and ground state.", "r²SCAN puts the magnetic metals Cr, Fe and Co too low in energy beside many of their compounds, so one that has been made can seem unstable, most of all where that element is among its competing phases. r²SCAN puts grey tin, the reference for Sn, about 0.1 eV per atom too far below white tin, the metal (against the real difference in Mehl et al., arXiv:2010.07168). So a metal's formation energy can be about 0.1 eV too high for each Sn atom, as our fit to measured intermetallics also finds, with a wide scatter. That changes its energy above the hull only where elemental Sn is a competing phase.", "A non-collinear magnetic order, of which none was calculated, may be lower.", "r²SCAN can give a metal moments that are too large, or that the real one lacks, and can choose the wrong order."], "caution": "The crystal's structure or ground state is in some doubt; see the notes after the results.", "structure": {"cell": {"a": 4.253, "c": 5.281}, "sites": [["Fe", "1a", 0, 0, 0], ["Au", "1b", 0, 0, 0.5], ["Sn", "2d", "1/3", "2/3", 0.2222]], "relaxed_in": "r²SCAN", "starting_structure": "a guess, made by putting other elements into another crystal's structure, and relaxing or resizing it with learned potentials"}, "values": {"sites": {"Sn": {"isomer_shift_mm_per_s": 1.99, "quadrupole_splitting_mm_per_s": -0.83, "Vzz_1e21_V_per_m2": 10.0, "asymmetry": 0.1, "Vzz_axis": "along c", "contact_hyperfine_field_T": null}}}, "ground_state": {"method": "r²SCAN", "program": "dft", "energy_above_hull_meV_per_atom": 94, "magnetic_order": "antiferromagnetic"}, "notes_on_the_results": {"notes": ["At Sn the calculation gives a contact hyperfine field of size 4.8 T.", "By Löwdin's projections, Sn's valence shell holds 1.59 s and 2.83 p electrons, of which the p orbital along the axis of Vzz holds 0.86 electrons, and the two across it 0.98 each on average. These counts move charge from anions to cations, so they compare only between sites with like neighbours, and to about 0.03 electron. In our tests an imbalance of under 0.2 electron followed the gradient poorly. In a few test crystals an s electron was worth about +3.6 mm/s of shift, and a p electron −0.4.", "The remaining notes are on the crystal's structure and ground state.", "In its magnetic order, a distortion strains the crystal by up to 0.9% and shifts atoms by up to 0.02 Å, which is averaged out in the structure that is given."]}, "run_times": {"this_property": ["r²SCAN single point with electric field gradients, 2 runs (8 atoms, spin-polarised): 36 s (1,120 k-points) and 50 s (2,340 k-points) on 16 vCPUs (AMD EPYC).", "r²SCAN single point (8 atoms, 1,664 k-points, spin-polarised): 60 s on 16 vCPUs (AMD EPYC).", "Together these used 39 vCPU-minutes."]}}